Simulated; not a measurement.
{"formula": "Na2Ga3Sb3", "space_group": "Pnma", "property": "band gap under pressure", "method": {"name": "r²SCAN+rVV10, from cells of slightly less and more volume with the shape and atoms relaxed, at 0 K", "program": "dft", "known_error": "In our tests of r²SCAN on nine mostly stiff crystals without moments, the gap's dE/d ln V was on average 1.0 eV from the measured one and its dE/dP 7 meV per GPa, though a soft crystal's error per GPa can be many times that."}, "notes": ["The slopes leave out spin–orbit coupling, which can change them.", "The remaining notes are on the crystal's structure and ground state.", "Without spin–orbit coupling, a narrow gap in r²SCAN+rVV10 of a compound of Sb, Te, Hg or Tl can be too wide as well as too narrow."], "caution": "Some of these results are doubtful; see the notes after them.", "structure": {"cell": {"a": 26.727, "b": 4.283, "c": 7.23}, "sites": [["Na", "4c", 0.0032, 0.25, 0.2213], ["Na", "4c", 0.183, 0.25, 0.2503], ["Ga", "4c", 0.1223, 0.25, 0.8968], ["Ga", "4c", 0.2923, 0.25, 0.0677], ["Ga", "4c", 0.3814, 0.25, 0.9521], ["Sb", "4c", 0.0718, 0.25, 0.5861], ["Sb", "4c", 0.2197, 0.25, 0.792], ["Sb", "4c", 0.4071, 0.25, 0.59]], "relaxed_in": "r²SCAN+rVV10", "starting_structure": "a calculated one from the Materials Project"}, "values": {"gap_slope_with_pressure_meV_per_GPa": 20.9, "gap_slope_with_log_volume_eV": -0.74, "least_direct_gap_slope_with_log_volume_eV": -0.68, "hydrostatic_bulk_modulus_GPa": 35.4}, "ground_state": {"method": "r²SCAN+rVV10", "program": "dft", "energy_above_hull_meV_per_atom": 0, "band_gap_eV": 0.61, "band_gap_with_spin_orbit_eV": 0.55, "magnetic_order": "none"}, "notes_on_the_results": {"notes": ["With 2% less and more volume (steps of 0.02 in ln V), and the shape and atoms relaxed, the pressure changes by +0.74 and −0.67 GPa, which is a bulk modulus of 35.4 GPa. Each 1% of volume changes a by 0.56%, b by 0.22% and c by 0.22%.", "The r²SCAN+rVV10 gap changes by +14 meV when squeezed and by −15 meV when stretched, so dE/d ln V is −0.74 eV and dE/dP is 20.9 meV per GPa.", "The least direct gap changes by +13 meV when squeezed and by −14 meV when stretched, so its dE/d ln V is −0.68 eV and its dE/dP is 19.3 meV per GPa.", "A slope of under 1 eV in the volume is within the method's error, so even its sign is unsure."]}, "run_times": {"this_property": ["r²SCAN+rVV10 relaxation in a fixed cell, 6 runs (32 atoms, 48 k-points): from 34 s (3 steps) to 75 s (5 steps) on 16 vCPUs (Intel Xeon), summing to 5.3 min.", "r²SCAN+rVV10 single point with band energies, 3 runs (32 atoms, 30 k-points, bands at 23 k-points): 17 to 26 s each on 16 vCPUs (Intel Xeon), summing to 66 s.", "Together these used 1.7 vCPU-hours."]}}